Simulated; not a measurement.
{"formula": "Th2CCl3", "space_group": "C2/m", "property": "refractive index and optical absorption", "method": {"name": "r²SCAN+rVV10 by independent particles, moved to HSE06's gap, without excitons, local fields, phonons or spin–orbit coupling", "program": "dft", "known_error": "In our tests on 54 crystals with direct gaps over 1.2 eV, it missed the refractive index measured below the gap by 3% on average, while Abbe numbers were about a quarter too high, and absorption near the edge was often only half the measured."}, "notes": ["Coordinates of k are in the reciprocal axes of the conventional cell."], "caution": "Some of these results are doubtful; see the notes after them.", "structure": {"cell": {"a": 15.876, "b": 4.129, "c": 10.524, "beta": 117.23}, "sites": [["Th", "4i", 0.088, 0, 0.4497], ["Th", "4i", 0.3686, 0, 0.2108], ["C", "4i", 0.079, 0, 0.6678], ["Cl", "4i", 0.1642, 0, 0.0216], ["Cl", "4i", 0.2691, 0, 0.3857], ["Cl", "4i", 0.4463, 0, 0.7714]], "relaxed_in": "r²SCAN+rVV10", "starting_structure": "a calculated one from the Alexandria database"}, "values": {"refractive_index_at_long_wavelengths": 2.7, "electronic_permittivity": 7.31, "refractive_index_at_589_nm": 2.14, "refractive_index_at_589_nm_by_polarisation": {"at 20° from a": 1.4, "along b": 2.64, "at 48° from c": 2.37}, "birefringence_at_long_wavelengths": 0.141, "birefringence_at_589_nm": 1.233, "abbe_number": null, "onset_of_direct_absorption_at_1_per_μm_eV": 0.98, "onset_above_band_gap_eV": 0.28, "onset_of_direct_absorption_at_10_per_μm_eV": 1.69, "direct_absorption_at_589_nm_per_μm": 18, "efficiency_of_an_ideal_solar_cell_0.5_μm_thick_by_direct_absorption_percent": 19.0}, "ground_state": {"method": "r²SCAN+rVV10", "program": "dft", "energy_above_hull_meV_per_atom": 14, "magnetic_order": "none"}, "notes_on_the_results": {"notes": ["Every transition is moved up by 0.33 eV, which makes the least direct gap 0.98 eV, as in HSE06. The band gap in HSE06 is 0.71 eV, and without phonons nothing is absorbed between the two.", "The transition across r²SCAN+rVV10's least direct gap, at a point near k = (0, 0.51, 0), is weak: its Kane energy 2|p|²/m is 0.02 eV, as a mean over polarisations. The first transition at that point whose mean Kane energy is 1 eV or more lies 2.66 eV higher.", "The polarisations' onsets lie close together: their spread, from where one reaches 1 per μm to where all do, is 0.04 eV.", "Up to 8 eV, the mean ε₂, smoothed by 0.1 eV, has peaks of 6.1 at 1.8 eV, 5.0 at 3.6 eV, 6.4 at 4.3 eV and 5.7 at 7.7 eV.", "Light of 589 nm lies above the direct gap, so the index there is the real part of a complex one, which we haven't tested and which can change fast with the wavelength. The mean index rises by 0.0357 from 656 to 486 nm, for an Abbe number of 31.7, which doesn't count, since the crystal absorbs at or near those wavelengths.", "The mean indices, the absorption, its onsets and the efficiency are from n and k averaged over the three principal polarisations, whose permittivities are the eigenvalues of the complex tensor. The electronic permittivity is the mean of those eigenvalues in the static limit, and so needn't be the mean index squared. At 589 nm the three polarisations have indices of 1.41, 2.37 and 2.64, and coefficients 4πk/λ of 5.1, 18 and 32 per μm. Where the polarisations differ much, a real film or powder can be far from their mean, depending on its grains' size and orientation.", "Sunlight (AM1.5G) offers 60.3 mA/cm² above the band gap of 0.71 eV, of which a film 500 nm thick on a mirror, with no reflection at its front, absorbs 48.6 by direct transitions. With only the radiative loss of a perfect absorber with that gap, a film's efficiency would be 19.0%.", "The onsets share the error of HSE06's gap. In our tests on 27 semiconductors to which it gave under 1 eV, HSE06 missed the measured gap by 0.2 eV on average.", "The remaining notes are on the crystal's structure and ground state.", "In r²SCAN+rVV10, a gap as narrow as this crystal's is often half the real one, or less."]}, "run_times": {"this_property": ["HSE06 single point with band energies (12 atoms, 54 k-points, bands at 7 k-points): 47 s on 16 vCPUs (Intel Xeon).", "r²SCAN+rVV10 single point with independent-particle optics (12 atoms, 108 k-points, 153 bands, k·p interpolation between the k-points): 32 s on 16 vCPUs (Intel Xeon).", "r²SCAN+rVV10 single point with independent-particle optics (12 atoms, 108 k-points, 1 k-point for the optics, 67 empty bands): 20 s on 16 vCPUs (Intel Xeon).", "Together these used 26 vCPU-minutes."]}}